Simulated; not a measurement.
{"formula": "Mg48Si34O85(OH)62", "space_group": "Pm", "property": "relaxed structure and ground state", "method": {"name": "revPBE", "program": "dft", "in_general": "The crystal is relaxed with density functional theory in a plane-wave PAW code, using revPBE, a GGA functional, with spin. DFT starts from a learned potential's guess (PET-MAD or PET-OMat) where that lies near the starting structure, and from the starting structure too where the guess goes far. A few collinear magnetic orders are tried wherever a moment survives, and the relaxation keeps the starting symmetry unless such an order lowers it. All this is at 0 K, for perfectly ordered crystals, without zero-point energy, spin–orbit coupling, a Hubbard U or long-range dispersion forces."}, "structure": {"cell": {"a": 7.62, "b": 9.41, "c": 44.265, "beta": 91.51}, "sites": [["Mg", "1a", 0, 0, 0], ["Mg", "1a", -0.0026, 0, 0.2494], ["Mg", "1a", 0.0216, 0, 0.1245], ["Mg", "1a", 0.8539, 0, 0.6262], ["Mg", "1a", 0.8605, 0, 0.5017], ["Mg", "1a", 0.8858, 0, 0.7504], ["Mg", "1a", 0.9323, 0, 0.3768], ["Mg", "1a", 0.9462, 0, 0.8751], ["Mg", "1b", 0.017, 0.5, 0.0622], ["Mg", "1b", 0.0158, 0.5, 0.1869], ["Mg", "1b", 0.8524, 0.5, 0.564], ["Mg", "1b", 0.8641, 0.5, 0.6883], ["Mg", "1b", 0.8805, 0.5, 0.4393], ["Mg", "1b", 0.9148, 0.5, 0.8129], ["Mg", "1b", 0.9469, 0.5, 0.3119], ["Mg", "1b", 0.975, 0.5, 0.9374], ["Mg", "2c", -0.0098, 0.3341, 0.2498], ["Mg", "2c", 0.0035, 0.3346, 1.0003], ["Mg", "2c", 0.0169, 0.1657, 0.0626], ["Mg", "2c", 0.0133, 0.1658, 0.1873], ["Mg", "2c", 0.0205, 0.3343, 0.1249], ["Mg", "2c", 0.8543, 0.3343, 0.6258], ["Mg", "2c", 0.8539, 0.1657, 0.5636], ["Mg", "2c", 0.8637, 0.1657, 0.6879], ["Mg", "2c", 0.8632, 0.3341, 0.5013], ["Mg", "2c", 0.8821, 0.3347, 0.7501], ["Mg", "2c", 0.8878, 0.1659, 0.4389], ["Mg", "2c", 0.918, 0.1664, 0.812], ["Mg", "2c", 0.9164, 0.3342, 0.3759], ["Mg", "2c", 0.9464, 0.3351, 0.8751], ["Mg", "2c", 0.9629, 0.1658, 0.3128], ["Mg", "2c", 0.9719, 0.1664, 0.9383], ["H", "1a", 0.1251, 0, 0.5456], ["H", "1a", 0.1297, 0, 0.6674], ["H", "1a", 0.1702, 0, 0.4245], ["H", "1a", 0.1761, 0, 0.7896], ["H", "1a", 0.2137, 0, 0.9147], ["H", "1a", 0.2306, 0, 0.2943], ["H", "1a", 0.2675, 0, 0.0395], ["H", "1a", 0.2724, 0, 0.1667], ["H", "1a", 0.5976, 0, 0.5851], ["H", "1a", 0.6151, 0, 0.7115], ["H", "1a", 0.6232, 0, 0.457], ["H", "1a", 0.6774, 0, 0.8356], ["H", "1a", 0.7006, 0, 0.333], ["H", "1a", 0.7125, 0, 0.9601], ["H", "1a", 0.7397, 0, 0.2041], ["H", "1a", 0.7494, 0, 0.0824], ["H", "1b", 0.1229, 0.5, 0.6065], ["H", "1b", 0.1373, 0.5, 0.4847], ["H", "1b", 0.145, 0.5, 0.7284], ["H", "1b", 0.2029, 0.5, 0.8534], ["H", "1b", 0.1789, 0.5, 0.3558], ["H", "1b", 0.2496, 0.5, 0.9761], ["H", "1b", 0.2543, 0.5, 0.2314], ["H", "1b", 0.2755, 0.5, 0.103], ["H", "1b", 0.6015, 0.5, 0.6483], ["H", "1b", 0.6033, 0.5, 0.5216], ["H", "1b", 0.6376, 0.5, 0.7747], ["H", "1b", 0.6483, 0.5, 0.3943], ["H", "1b", 0.6891, 0.5, 0.8965], ["H", "1b", 0.7082, 0.5, 0.2643], ["H", "1b", 0.7391, 0.5, 0.0214], ["H", "1b", 0.75, 0.5, 0.1432], ["H", "2c", 0.2172, 0.3241, 0.9152], ["H", "2c", 0.2177, 0.3334, 0.2962], ["H", "2c", 0.2479, 0.1705, 0.9782], ["H", "2c", 0.2687, 0.3269, 0.0418], ["H", "2c", 0.2562, 0.1766, 0.2313], ["H", "2c", 0.2727, 0.3252, 0.1679], ["H", "2c", 0.276, 0.174, 0.1049], ["H", "2c", 0.6031, 0.1749, 0.5206], ["H", "2c", 0.5973, 0.3258, 0.5834], ["H", "2c", 0.601, 0.1734, 0.6462], ["H", "2c", 0.6139, 0.3274, 0.709], ["H", "2c", 0.6213, 0.3234, 0.4572], ["H", "2c", 0.6394, 0.1701, 0.7726], ["H", "2c", 0.6614, 0.1667, 0.3923], ["H", "2c", 0.6742, 0.3241, 0.8354], ["Si", "2c", 0.2234, 0.1658, 0.6069], ["Si", "2c", 0.2254, 0.3343, 0.5467], ["Si", "2c", 0.2302, 0.3342, 0.6672], ["Si", "2c", 0.2369, 0.1655, 0.4866], ["Si", "2c", 0.2458, 0.1655, 0.7275], ["Si", "2c", 0.2589, 0.3353, 0.4269], ["Si", "2c", 0.2701, 0.3356, 0.7873], ["Si", "2c", 0.3135, 0.1636, 0.8469], ["Si", "2c", 0.3078, 0.1674, 0.3673], ["Si", "2c", 0.5779, 0.1636, 0.9026], ["Si", "2c", 0.5715, 0.3326, 0.3216], ["Si", "2c", 0.6177, 0.3356, 0.9622], ["Si", "2c", 0.6192, 0.1646, 0.262], ["Si", "2c", 0.638, 0.1655, 0.022], ["Si", "2c", 0.6399, 0.3346, 0.2023], ["Si", "2c", 0.6488, 0.3343, 0.0822], ["Si", "2c", 0.6495, 0.1656, 0.1423], ["O", "1a", -0.0014, 0, 0.5441], ["O", "1a", 0.0031, 0, 0.6673], ["O", "1a", 0.0449, 0, 0.4208], ["O", "1a", 0.0497, 0, 0.7904], ["O", "1a", 0.0867, 0, 0.9152], ["O", "1a", 0.1038, 0, 0.294], ["O", "1a", 0.141, 0, 0.0409], ["O", "1a", 0.1456, 0, 0.1671], ["O", "1a", 0.3026, 0, 0.6058], ["O", "1a", 0.3164, 0, 0.4861], ["O", "1a", 0.3246, 0, 0.7255], ["O", "1a", 0.378, 0, 0.8384], ["O", "1a", 0.3756, 0, 0.3692], ["O", "1a", 0.5128, 0, 0.9111], ["O", "1a", 0.539, 0, 0.2618], ["O", "1a", 0.5703, 0, 0.1433], ["O", "1a", 0.5591, 0, 0.024], ["O", "1a", 0.7242, 0, 0.5843], ["O", "1a", 0.7415, 0, 0.7099], ["O", "1a", 0.75, 0, 0.4578], ["O", "1a", 0.8044, 0, 0.8352], ["O", "1a", 0.8272, 0, 0.3325], ["O", "1a", 0.839, 0, 0.9596], ["O", "1a", 0.8659, 0, 0.2062], ["O", "1a", 0.876, 0, 0.083], ["O", "1b", 0.0111, 0.5, 0.4825], ["O", "1b", 0.0186, 0.5, 0.7288], ["O", "1b", 0.0763, 0.5, 0.8529], ["O", "1b", 0.0522, 0.5, 0.3562], ["O", "1b", 0.1232, 0.5, 0.9777], ["O", "1b", 0.1275, 0.5, 0.2307], ["O", "1b", 0.1489, 0.5, 0.104], ["O", "1b", 0.3046, 0.5, 0.5458], ["O", "1b", 0.3092, 0.5, 0.6658], ["O", "1b", 0.3481, 0.5, 0.7837], ["O", "1b", 0.3392, 0.5, 0.427], ["O", "1b", 0.5038, 0.5, 0.3195], ["O", "1b", 0.5397, 0.5, 0.9658], ["O", "1b", 0.5604, 0.5, 0.2029], ["O", "1b", 0.5697, 0.5, 0.0835], ["O", "1b", 0.728, 0.5, 0.6471], ["O", "1b", 0.73, 0.5, 0.5213], ["O", "1b", 0.7639, 0.5, 0.7729], ["O", "1b", 0.7751, 0.5, 0.3946], ["O", "1b", 0.8157, 0.5, 0.8972], ["O", "1b", 0.8336, 0.5, 0.268], ["O", "1b", 0.8656, 0.5, 0.0214], ["O", "1b", 0.8765, 0.5, 0.1446], ["O", "1b", 0.9963, 0.5, 0.6057], ["O", "2c", 0.0112, 0.1663, 0.6059], ["O", "2c", 0.0132, 0.3338, 0.5446], ["O", "2c", 0.018, 0.3336, 0.6673], ["O", "2c", 0.0251, 0.1659, 0.4832], ["O", "2c", 0.0339, 0.1663, 0.7287], ["O", "2c", 0.048, 0.3356, 0.4215], ["O", "2c", 0.0588, 0.3342, 0.7899], ["O", "2c", 0.0992, 0.1745, 0.3583], ["O", "2c", 0.1048, 0.1678, 0.8538], ["O", "2c", 0.0906, 0.33, 0.9156], ["O", "2c", 0.0911, 0.334, 0.2944], ["O", "2c", 0.1211, 0.1671, 0.9784], ["O", "2c", 0.1296, 0.1694, 0.2308], ["O", "2c", 0.1419, 0.3319, 0.0415], ["O", "2c", 0.1459, 0.3316, 0.1675], ["O", "2c", 0.1492, 0.1683, 0.1044], ["O", "2c", 0.3039, 0.2559, 0.5779], ["O", "2c", 0.3064, 0.2445, 0.6379], ["O", "2c", 0.3105, 0.2433, 0.5182], ["O", "2c", 0.3176, 0.2559, 0.6979], ["O", "2c", 0.3257, 0.2576, 0.4589], ["O", "2c", 0.3375, 0.2421, 0.7579], ["O", "2c", 0.3658, 0.2654, 0.8179], ["O", "2c", 0.355, 0.2428, 0.4003], ["O", "2c", 0.4469, 0.22, 0.8746], ["O", "2c", 0.44, 0.2504, 0.3446], ["O", "2c", 0.5236, 0.2659, 0.9315], ["O", "2c", 0.5234, 0.2564, 0.2887], ["O", "2c", 0.5483, 0.2414, 0.9914], ["O", "2c", 0.5517, 0.2427, 0.2301], ["O", "2c", 0.5637, 0.2566, 0.0513], ["O", "2c", 0.5653, 0.2567, 0.1708], ["O", "2c", 0.5696, 0.2437, 0.1111], ["O", "2c", 0.724, 0.3316, 0.5838], ["O", "2c", 0.7278, 0.1682, 0.6466], ["O", "2c", 0.7298, 0.1685, 0.5209], ["O", "2c", 0.7407, 0.332, 0.7093], ["O", "2c", 0.748, 0.3306, 0.4578], ["O", "2c", 0.7661, 0.167, 0.7722], ["O", "2c", 0.7879, 0.1659, 0.3942], ["O", "2c", 0.8007, 0.33, 0.8348], ["O", "2c", 0.7873, 0.1677, 0.8963], ["O", "2c", 0.7803, 0.3256, 0.3305], ["O", "2c", 0.8293, 0.3341, 0.9601], ["O", "2c", 0.8302, 0.1645, 0.2673], ["O", "2c", 0.8501, 0.1663, 0.0214], ["O", "2c", 0.8518, 0.3341, 0.2055], ["O", "2c", 0.8617, 0.1662, 0.1442], ["O", "2c", 0.861, 0.3337, 0.0827]], "relaxed_in": "revPBE", "starting_structure": "a measured one from the Crystallography Open Database", "before_relaxation": {"space_group": "Pm", "cell": {"a": 7.263, "b": 9.251, "c": 43.505, "beta": 91.32}, "sites": [["Mg", "1a", 0, 0, 0], ["Mg", "1a", 0.0065, 0, 0.2498], ["Mg", "1a", 0.0219, 0, 0.1245], ["Mg", "1a", 0.8448, 0, 0.6256], ["Mg", "1a", 0.8573, 0, 0.5014], ["Mg", "1a", 0.8692, 0, 0.7502], ["Mg", "1a", 0.9219, 0, 0.3759], ["Mg", "1a", 0.9344, 0, 0.8756], ["Mg", "1b", 0.0139, 0.5, 0.0623], ["Mg", "1b", 0.0186, 0.5, 0.1872], ["Mg", "1b", 0.8453, 0.5, 0.5637], ["Mg", "1b", 0.8519, 0.5, 0.6878], ["Mg", "1b", 0.8815, 0.5, 0.4389], ["Mg", "1b", 0.8974, 0.5, 0.813], ["Mg", "1b", 0.9692, 0.5, 0.3127], ["Mg", "1b", 0.9721, 0.5, 0.9379], ["Mg", "2c", 0.0014, 0.3338, 0.2498], ["Mg", "2c", 0.0011, 0.3336, 0.9999], ["Mg", "2c", 0.014, 0.1661, 0.0622], ["Mg", "2c", 0.0161, 0.1661, 0.1872], ["Mg", "2c", 0.0194, 0.3332, 0.1244], ["Mg", "2c", 0.8447, 0.3335, 0.6253], ["Mg", "2c", 0.8459, 0.1667, 0.5635], ["Mg", "2c", 0.8517, 0.1667, 0.6877], ["Mg", "2c", 0.8559, 0.3336, 0.5012], ["Mg", "2c", 0.8681, 0.3334, 0.75], ["Mg", "2c", 0.8794, 0.1657, 0.4388], ["Mg", "2c", 0.8963, 0.166, 0.8128], ["Mg", "2c", 0.921, 0.3336, 0.376], ["Mg", "2c", 0.9345, 0.3334, 0.8757], ["Mg", "2c", 0.9686, 0.1669, 0.3129], ["Mg", "2c", 0.9715, 0.1661, 0.9382], ["H", "1a", 0.1405, 0, 0.5445], ["H", "1a", 0.1405, 0, 0.6676], ["H", "1a", 0.1755, 0, 0.4204], ["H", "1a", 0.1815, 0, 0.7905], ["H", "1a", 0.2265, 0, 0.9153], ["H", "1a", 0.2555, 0, 0.2949], ["H", "1a", 0.2765, 0, 0.0413], ["H", "1a", 0.2845, 0, 0.1673], ["H", "1a", 0.5725, 0, 0.5842], ["H", "1a", 0.5845, 0, 0.7096], ["H", "1a", 0.5985, 0, 0.4579], ["H", "1a", 0.6355, 0, 0.8355], ["H", "1a", 0.6605, 0, 0.3304], ["H", "1a", 0.6875, 0, 0.9601], ["H", "1a", 0.7175, 0, 0.206], ["H", "1a", 0.7265, 0, 0.0832], ["H", "1b", 0.1325, 0.5, 0.6066], ["H", "1b", 0.1525, 0.5, 0.4822], ["H", "1b", 0.1535, 0.5, 0.729], ["H", "1b", 0.2105, 0.5, 0.8528], ["H", "1b", 0.2135, 0.5, 0.3575], ["H", "1b", 0.2605, 0.5, 0.9781], ["H", "1b", 0.2765, 0.5, 0.2302], ["H", "1b", 0.2845, 0.5, 0.1045], ["H", "1b", 0.5745, 0.5, 0.6464], ["H", "1b", 0.5785, 0.5, 0.521], ["H", "1b", 0.6095, 0.5, 0.7728], ["H", "1b", 0.6285, 0.5, 0.3937], ["H", "1b", 0.6535, 0.5, 0.8976], ["H", "1b", 0.6925, 0.5, 0.2674], ["H", "1b", 0.7105, 0.5, 0.0217], ["H", "1b", 0.7255, 0.5, 0.145], ["H", "2c", 0.2295, 0.3324, 0.9156], ["H", "2c", 0.2495, 0.3331, 0.295], ["H", "2c", 0.2625, 0.1679, 0.9787], ["H", "2c", 0.2785, 0.333, 0.0418], ["H", "2c", 0.2795, 0.1669, 0.2303], ["H", "2c", 0.2815, 0.333, 0.1671], ["H", "2c", 0.2845, 0.1688, 0.1042], ["H", "2c", 0.5745, 0.1671, 0.5208], ["H", "2c", 0.5755, 0.3332, 0.5842], ["H", "2c", 0.5765, 0.1661, 0.6468], ["H", "2c", 0.5835, 0.3339, 0.7097], ["H", "2c", 0.5995, 0.332, 0.4584], ["H", "2c", 0.6035, 0.1664, 0.7729], ["H", "2c", 0.6245, 0.167, 0.3941], ["H", "2c", 0.6355, 0.3321, 0.8356], ["Si", "2c", 0.2237, 0.1664, 0.6068], ["Si", "2c", 0.2259, 0.3341, 0.5465], ["Si", "2c", 0.2276, 0.334, 0.6672], ["Si", "2c", 0.2363, 0.1654, 0.487], ["Si", "2c", 0.2411, 0.1661, 0.7277], ["Si", "2c", 0.2642, 0.3342, 0.4275], ["Si", "2c", 0.2656, 0.3336, 0.7876], ["Si", "2c", 0.3015, 0.1654, 0.8468], ["Si", "2c", 0.3011, 0.1663, 0.3674], ["Si", "2c", 0.5653, 0.1646, 0.9033], ["Si", "2c", 0.5739, 0.3353, 0.3224], ["Si", "2c", 0.605, 0.3339, 0.9627], ["Si", "2c", 0.6117, 0.1656, 0.2631], ["Si", "2c", 0.624, 0.1663, 0.0222], ["Si", "2c", 0.6313, 0.3332, 0.2032], ["Si", "2c", 0.6352, 0.3326, 0.0825], ["Si", "2c", 0.6374, 0.1655, 0.1428], ["O", "1a", 0.0028, 0, 0.5445], ["O", "1a", 0.0045, 0, 0.6676], ["O", "1a", 0.0376, 0, 0.4204], ["O", "1a", 0.0417, 0, 0.7905], ["O", "1a", 0.0889, 0, 0.9153], ["O", "1a", 0.116, 0, 0.2949], ["O", "1a", 0.1405, 0, 0.0413], ["O", "1a", 0.1491, 0, 0.1673], ["O", "1a", 0.3033, 0, 0.6045], ["O", "1a", 0.3166, 0, 0.4851], ["O", "1a", 0.3227, 0, 0.7249], ["O", "1a", 0.3697, 0, 0.8394], ["O", "1a", 0.3748, 0, 0.3688], ["O", "1a", 0.4905, 0, 0.9124], ["O", "1a", 0.5205, 0, 0.2613], ["O", "1a", 0.5505, 0, 0.1436], ["O", "1a", 0.5535, 0, 0.0225], ["O", "1a", 0.7071, 0, 0.5842], ["O", "1a", 0.7215, 0, 0.7096], ["O", "1a", 0.7366, 0, 0.4579], ["O", "1a", 0.7726, 0, 0.8355], ["O", "1a", 0.7987, 0, 0.3304], ["O", "1a", 0.8263, 0, 0.9601], ["O", "1a", 0.856, 0, 0.206], ["O", "1a", 0.8641, 0, 0.0832], ["O", "1b", 0.0136, 0.5, 0.4822], ["O", "1b", 0.0164, 0.5, 0.729], ["O", "1b", 0.0731, 0.5, 0.8528], ["O", "1b", 0.0749, 0.5, 0.3575], ["O", "1b", 0.1242, 0.5, 0.9781], ["O", "1b", 0.1383, 0.5, 0.2302], ["O", "1b", 0.1491, 0.5, 0.1045], ["O", "1b", 0.3058, 0.5, 0.5451], ["O", "1b", 0.3102, 0.5, 0.6655], ["O", "1b", 0.3417, 0.5, 0.7827], ["O", "1b", 0.3438, 0.5, 0.4268], ["O", "1b", 0.4635, 0.5, 0.3174], ["O", "1b", 0.5265, 0.5, 0.9648], ["O", "1b", 0.5485, 0.5, 0.2056], ["O", "1b", 0.5545, 0.5, 0.0827], ["O", "1b", 0.711, 0.5, 0.6464], ["O", "1b", 0.716, 0.5, 0.521], ["O", "1b", 0.7479, 0.5, 0.7728], ["O", "1b", 0.7666, 0.5, 0.3937], ["O", "1b", 0.7926, 0.5, 0.8976], ["O", "1b", 0.8311, 0.5, 0.2674], ["O", "1b", 0.8494, 0.5, 0.0217], ["O", "1b", 0.863, 0.5, 0.145], ["O", "1b", 0.9961, 0.5, 0.6066], ["O", "2c", 0.003, 0.166, 0.6064], ["O", "2c", 0.0105, 0.3344, 0.5449], ["O", "2c", 0.014, 0.3332, 0.6681], ["O", "2c", 0.0183, 0.1665, 0.4834], ["O", "2c", 0.0206, 0.1664, 0.7293], ["O", "2c", 0.0428, 0.3328, 0.4215], ["O", "2c", 0.0468, 0.3329, 0.791], ["O", "2c", 0.0773, 0.1677, 0.3579], ["O", "2c", 0.0812, 0.168, 0.8536], ["O", "2c", 0.0902, 0.3324, 0.9156], ["O", "2c", 0.1121, 0.3331, 0.295], ["O", "2c", 0.1232, 0.1679, 0.9787], ["O", "2c", 0.1378, 0.1669, 0.2303], ["O", "2c", 0.1419, 0.333, 0.0418], ["O", "2c", 0.1466, 0.333, 0.1671], ["O", "2c", 0.1499, 0.1688, 0.1042], ["O", "2c", 0.307, 0.2624, 0.5773], ["O", "2c", 0.3106, 0.2381, 0.638], ["O", "2c", 0.3122, 0.2409, 0.5179], ["O", "2c", 0.3208, 0.2614, 0.6985], ["O", "2c", 0.3246, 0.2598, 0.4596], ["O", "2c", 0.3348, 0.233, 0.7588], ["O", "2c", 0.3638, 0.2664, 0.8179], ["O", "2c", 0.3855, 0.2453, 0.4027], ["O", "2c", 0.4425, 0.2237, 0.8748], ["O", "2c", 0.4725, 0.2343, 0.3458], ["O", "2c", 0.5034, 0.2647, 0.9323], ["O", "2c", 0.5158, 0.262, 0.2889], ["O", "2c", 0.5359, 0.247, 0.9923], ["O", "2c", 0.5441, 0.2375, 0.2306], ["O", "2c", 0.5508, 0.2533, 0.0511], ["O", "2c", 0.5533, 0.2586, 0.1709], ["O", "2c", 0.5568, 0.244, 0.1112], ["O", "2c", 0.7079, 0.3332, 0.5842], ["O", "2c", 0.7115, 0.1661, 0.6468], ["O", "2c", 0.7136, 0.1671, 0.5208], ["O", "2c", 0.7211, 0.3339, 0.7097], ["O", "2c", 0.7383, 0.332, 0.4584], ["O", "2c", 0.7434, 0.1664, 0.7729], ["O", "2c", 0.7616, 0.167, 0.3941], ["O", "2c", 0.7718, 0.3321, 0.8356], ["O", "2c", 0.7912, 0.1664, 0.8978], ["O", "2c", 0.7923, 0.3322, 0.3305], ["O", "2c", 0.825, 0.3338, 0.9604], ["O", "2c", 0.8309, 0.1652, 0.2679], ["O", "2c", 0.8511, 0.167, 0.0217], ["O", "2c", 0.8588, 0.333, 0.206], ["O", "2c", 0.8642, 0.1667, 0.1446], ["O", "2c", 0.8661, 0.3326, 0.0832]]}}, "values": {"volume_Å3_per_atom": 10.9, "density_g_per_cm3": 2.37, "formation_energy_eV_per_atom": -2.126, "band_gap_eV": 4.45, "least_direct_gap_eV": 4.45, "magnetic_order": "none"}, "measured": ["The calculation began from the structure of COD 9003103 (Capitani and Mellini, American Mineralogist, 2004)."], "notes_on_the_results": {"notes": ["Relaxed Mg₄₈Si₃₄O₈₅(OH)₆₂: space group Pm, 291 atoms in the primitive cell, 10.90 Å³ per atom, 2.37 g/cm³", "Neighbours: Mg1 to Mg7, Mg9 to Mg28, Mg30 and Mg32 have 6 O at 2.06 to 2.30 Å [MgO₆ octahedron, uneven bonds, angles 81 to 102°]. Mg8, Mg29 and Mg31 have 6 O at 2.04 to 2.24 Å [MgO₆ octahedron, angles 82 to 100°]. H1, H2, H6, H13, H16, H17, H19, H21, H28, H31 and H32 have 1 O at 0.96 to 0.97 Å, and face 1 O at 2.79 to 2.99 Å (O–H···O 119 to 149°, beyond van der Waals contact). H3, H15, H18, H20, H29 and H30 have 1 O at 0.96 Å, and face 2 O at 2.90 to 3.00 Å (O–H···O 115 to 117°, beyond van der Waals contact). H4, H8, H11, H14, H23, H26 and H47 have 1 O at 0.96 to 0.97 Å, and face 1 O at 2.52 to 2.70 Å (O–H···O 122 to 158°). H5, H7, H9, H10, H12, H22, H24, H25, H27 and H33 to H46 have 1 O at 0.97 Å, and face 1 O at 2.25 to 2.49 Å (O–H···O 158 to 178°). Si1 to Si17 have 4 O at 1.62 to 1.67 Å [SiO₄ tetrahedron, angles 102 to 116°]. O1 to O8, O18 to O32, O41 to O49, O59 to O65 and O83 to O90 have 1 H at 0.96 to 0.97 Å and 3 Mg at 2.04 to 2.14 Å. O9 to O17, O33 to O40, O66 to O74 and O76 to O82 have 2 Si at 1.65 to 1.67 Å (136 to 143° apart). O50 to O58 and O91 to O98 have 1 Si at 1.62 to 1.63 Å and 3 Mg at 2.16 to 2.30 Å. O75 has 2 Si at 1.64 Å (180° apart). The shortest Si–Si distance is 3.08 Å, Mg–Mg 3.10 Å and Mg–Si 3.30 Å.", "DFT ends in this structure both from the starting structure and from a learned potential's guess.", "Formation energy: −2.126 eV per atom, from hcp Mg (space group P6_3/mmc), H₂ molecules, Si (space group Fd-3m) and O₂ molecules.", "Magnetism: no moments survive from a start with parallel spins.", "Band gap (revPBE): 4.45 eV, direct, at Γ. The valence bands are as high at the zone-boundary point k = (0.5, 0, −0.5), to within 0.01 eV. Here k is in the reciprocal axes of the conventional cell."]}, "run_times": {"this_calculation": ["The learned potential PET-MAD, first guess at the structure, which DFT may not use (291 atoms): 5.5 min on 4 vCPUs (AMD EPYC).", "revPBE single point, 3 runs (291 atoms): from 3.2 min to 8.8 min (both of those: 8 k-points, spin-polarised) on 16 vCPUs, summing to 16 min.", "revPBE relaxation, 2 runs (291 atoms): 4.3 min (9 k-points, 7 steps) and 5.3 min (8 k-points, 9 steps) on 16 vCPUs.", "revPBE single point with band energies, 2 runs (291 atoms, 9 k-points): 8.1 min (bands at 26 k-points) and 9.1 min (bands at 30 k-points) on 16 vCPUs.", "Together these used 12 vCPU-hours."]}}